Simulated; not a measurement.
{"formula": "VMn2Si6", "space_group": "C222", "property": "electric field gradients and quadrupole couplings", "method": {"name": "r²SCAN", "program": "dft", "known_error": "In our tests on 74 crystals, none a known magnet or with a U, 83 quadrupole couplings lay typically 10% from the measured ones, but small ones can be far off, and in four salts with nearly degenerate d orbitals Fe's Mössbauer splittings were mostly 1.6 to 3 times too large."}, "notes": ["The gradients are for atoms at rest. Vzz is the tensor's principal value of largest size. A coupling is the size of eQVzz/h, for the isotope's tabulated quadrupole moment Q (Stone, IAEA, INDC(NDS)-0833, 2021). A site's number counts its element's sites in the structure's order.", "The gradients are those of the magnetic state, whose order, uneven filling of the orbitals or slight distortion can give a site a gradient or an asymmetry that the structure's symmetry forbids. Where it makes a site's atoms differ, the largest is given. An NQR line leaves out the hyperfine field of that order, which would split it.", "The remaining notes are on the crystal's structure and ground state.", "r²SCAN can give a metal moments that are too large, or that the real one lacks, and can choose the wrong order."], "caution": "Some of these results are doubtful; see the notes after them.", "values": {"sites": {"V": {"Vzz_1e21_V_per_m2": 2.62, "asymmetry": 0.48, "Vzz_axis": "along c", "isotope": "51V", "quadrupole_coupling_size_MHz": 3.29, "highest_NQR_line_MHz": 0.688}, "Mn": {"Vzz_1e21_V_per_m2": 1.56, "asymmetry": 0.47, "isotope": "55Mn", "quadrupole_coupling_size_MHz": 12.5, "highest_NQR_line_MHz": 3.6}, "Si1": {"Vzz_1e21_V_per_m2": 1.87, "asymmetry": 0.05}, "Si2": {"Vzz_1e21_V_per_m2": -1.69, "asymmetry": 0.18}}}, "structure": {"cell": {"a": 4.421, "b": 7.528, "c": 6.357}, "sites": [["V", "2a", 0, 0, 0], ["Mn", "4k", 0.25, 0.25, 0.667], ["Si", "4g", 0, 0.3328, 0], ["Si", "8l", 0.2491, 0.4158, 0.3346]], "relaxed_in": "r²SCAN", "starting_structure": "a calculated one from the Alexandria database"}, "ground_state": {"method": "r²SCAN", "program": "dft", "energy_above_hull_meV_per_atom": 57, "magnetic_order": "antiferromagnetic"}, "notes_on_the_results": {"notes": ["By Löwdin's projections, V's d orbitals hold 4.37 electrons, and dxy + dx²−y² − (dxz + dyz)/2 − dz² is +0.08, with z along the axis of Vzz. These counts move charge from anions to cations, so they compare only between sites with like neighbours, and to about 0.03 electron. A positive imbalance makes Vzz more positive, but uneven p orbitals, which aren't counted, often outweigh it.", "At Mn, Si1 and Si2, a coarser mesh of k-points may change the gradient by up to a quarter, or by 0.04 × 10²¹ V/m² where it is small."]}, "run_times": {"this_property": ["r²SCAN single point with electric field gradients, 2 runs (18 atoms, spin-polarised): 46 s (480 k-points) and 73 s (960 k-points) on 16 vCPUs (AMD EPYC).", "r²SCAN single point (18 atoms, 480 k-points, spin-polarised): 44 s on 16 vCPUs (AMD EPYC).", "Together these used 43 vCPU-minutes."]}}